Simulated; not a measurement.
{"formula": "DyRh2B2C", "space_group": "I4/mmm", "property": "Bader charges", "method": {"name": "r²SCAN, with Bader's analysis of the density", "program": "our DFT code", "known_error": "In our tests on ten compounds of lanthanides with 4f in the core, our DFT code's charge on the lanthanide was 0.03 to 0.08 e higher than VASP's, and no other element's differed by more."}, "notes": ["A Bader charge is not an oxidation state: in a salt it's usually smaller, and in an alloy it also counts how the atoms share the space.", "Our own script averages the atoms' charges, and gives any maximum of the density on a bond between two like atoms of a non-metal or metalloid to those atoms.", "Electrons between the atoms, as in an electride, count as an atom's unless the density has a maximum there.", "The remaining notes are on the crystal's structure and ground state.", "Dy is calculated as trivalent, with its 4f electrons held in the core, so their moment and levels are left out. Its PAW file is pslibrary's, regenerated with an added f projector that was set by agreement with VASP."], "structure": {"cell": {"a": 3.765, "c": 10.326}, "sites": [["Dy", "2a", 0, 0, 0], ["Rh", "4d", 0, 0.5, 0.25], ["B", "4e", 0, 0, 0.3555], ["C", "2b", 0, 0, 0.5]], "relaxed_in": "r²SCAN", "starting_structure": "a calculated one from the Materials Project"}, "values": {"mean_charges_e": {"Dy": 1.84, "Rh": -0.49, "B": 0.78, "C": -2.41}, "mean_basin_volumes_Å3": {"Dy": 15.0, "Rh": 16.2, "B": 5.4, "C": 15.0}}, "ground_state": {"method": "r²SCAN", "program": "our DFT code", "energy_above_hull_meV_per_atom": 0, "magnetic_order_without_4f_moments": "none"}, "run_times": {"this_property": ["Our DFT code, r²SCAN single point with Bader charges (6 atoms, 1,200 k-points): 22 s on 4 vCPUs (AMD EPYC)."]}}